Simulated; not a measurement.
{"formula": "BaBi2F12", "space_group": "P1", "property": "electronic permittivity and Born charges", "method": {"name": "HSE06 perturbation theory, with the ions held, on the structure from r²SCAN+rVV10", "program": "dft", "known_error": "In our tests of HSE06 on 19 crystals without moments, the electronic permittivity was typically 2% from the measured one, and at worst 35% too low."}, "notes": ["The indices and the reflectance, at normal incidence, hold well below the gap and above the vibrations, and the polarisability is by Clausius and Mossotti's relation. A single permittivity is a mean over directions, and the single index and the reflectance follow from the mean electronic permittivity. The principal indices are listed lowest first, and the birefringence is their spread.", "Tensors have x along a and y in the plane of a and b, and a Born tensor is that of the atom at its site's listed position, with a row for each direction of the field. An element's sites are numbered in the structure's order.", "The structure's stability wasn't tested in HSE06.", "The values leave out spin–orbit coupling.", "The remaining notes are on the crystal's structure and ground state.", "The gap of a halide in r²SCAN+rVV10 is typically 25 to 35% too narrow, by our tests."], "caution": "The crystal's structure or ground state is in some doubt; see the notes after the results.", "values": {"electronic_permittivity": 2.33, "refractive_index": 1.53, "principal_refractive_indices": [1.512, 1.529, 1.537], "birefringence": 0.025, "reflectance_below_the_gap": 0.043, "electronic_polarisability_Å3_per_formula_unit": 16.9, "electronic_permittivity_tensor": [[2.29, -0.01, 0.02], [-0.01, 2.34, 0], [0.02, 0, 2.36]], "born_charges_e": [{"site": "Ba", "mean": 2.76, "tensor": [[2.41, -0.05, 0.03], [-0.01, 2.89, 0], [0.11, 0.13, 2.99]]}, {"site": "Bi1", "mean": 4.16, "tensor": [[4.05, 0.11, 0.05], [0.12, 4.03, -0.04], [-0.22, -0.17, 4.39]]}, {"site": "Bi2", "mean": 4.14, "tensor": [[4.0, 0.04, -0.21], [-0.02, 4.15, -0.27], [-0.09, -0.16, 4.26]]}, {"site": "F1", "mean": -0.98, "tensor": [[-0.8, 0.12, -0.22], [0.14, -1.01, -0.04], [-0.23, -0.05, -1.12]]}, {"site": "F2", "mean": -1.0, "tensor": [[-1.09, 0.39, 0.37], [0.33, -0.85, -0.31], [0.33, -0.24, -1.06]]}, {"site": "F3", "mean": -0.88, "tensor": [[-0.65, -0.1, 0.12], [-0.15, -1.14, -0.06], [0.14, 0.05, -0.85]]}, {"site": "F4", "mean": -0.91, "tensor": [[-1.04, 0.26, -0.1], [0.31, -0.87, 0.21], [-0.03, 0.08, -0.83]]}, {"site": "F5", "mean": -0.76, "tensor": [[-0.89, 0.13, 0.01], [0.18, -0.75, -0.02], [0.07, -0.08, -0.64]]}, {"site": "F6", "mean": -0.93, "tensor": [[-0.79, -0.23, 0.3], [-0.27, -0.95, 0.32], [0.32, 0.35, -1.06]]}, {"site": "F7", "mean": -1.06, "tensor": [[-0.97, -0.3, -0.4], [-0.27, -0.79, -0.31], [-0.45, -0.35, -1.41]]}, {"site": "F8", "mean": -0.91, "tensor": [[-0.96, 0.14, 0.16], [0.11, -0.94, -0.25], [0.09, -0.19, -0.82]]}, {"site": "F9", "mean": -1.04, "tensor": [[-1.08, -0.24, 0.16], [-0.22, -1.13, 0.36], [0.17, 0.29, -0.91]]}, {"site": "F10", "mean": -0.74, "tensor": [[-0.72, -0.04, -0.12], [-0.05, -0.64, -0.06], [-0.15, -0.07, -0.85]]}, {"site": "F11", "mean": -0.81, "tensor": [[-0.78, -0.03, -0.24], [-0.04, -0.68, -0.09], [-0.21, -0.09, -0.97]]}, {"site": "F12", "mean": -1.04, "tensor": [[-0.68, -0.18, 0.1], [-0.17, -1.31, 0.55], [0.14, 0.49, -1.14]]}]}, "structure": {"cell": {"a": 5.146, "b": 5.701, "c": 9.095, "alpha": 96.28, "beta": 106.34, "gamma": 111.84}, "sites": [["Ba", "1a", 0, 0, 0], ["Bi", "1a", 0.1067, 0.4626, 0.6428], ["Bi", "1a", 0.4052, 0.6824, 0.2594], ["F", "1a", 0.0565, 0.5324, 0.0448], ["F", "1a", -0.0374, 0.7095, 0.7344], ["F", "1a", 0.1571, 0.3484, 0.299], ["F", "1a", 0.1838, 0.8957, 0.2893], ["F", "1a", 0.3108, 0.242, 0.6054], ["F", "1a", 0.3335, 0.7332, 0.5474], ["F", "1a", 0.4583, 0.6444, 0.8506], ["F", "1a", 0.5497, 0.4571, 0.1471], ["F", "1a", 0.5759, -0.0472, 0.1396], ["F", "1a", 0.7801, 0.8366, 0.4402], ["F", "1a", 0.7436, 0.3163, 0.4512], ["F", "1a", 0.9037, 0.206, 0.7565]], "relaxed_in": "r²SCAN+rVV10", "starting_structure": "a guess, made by putting other elements into another crystal's structure, and relaxing or resizing it with learned potentials"}, "ground_state": {"method": "r²SCAN+rVV10", "program": "dft", "energy_above_hull_meV_per_atom": 38, "magnetic_order": "none"}, "notes_on_the_results": {"notes": ["Light that passes straight through the layers has indices of 1.513 and 1.529, which differ by 0.016.", "The remaining notes are on the crystal's structure and ground state.", "The crystal's relaxation moved far from the starting structure.", "The crystal lies 38 meV per atom above another structure of this formula, one built by analogy with a form of AgBi₂F₁₂, in space group P-1."]}, "run_times": {"this_property": ["HSE06 single point (15 atoms, 12 k-points): 17 s on 16 vCPUs (Intel Xeon).", "HSE06 DFPT permittivity and Born charges with their ground state (15 atoms, 12 k-points, further k-points of its own for the field's response): 54 s on 16 vCPUs (Intel Xeon).", "Together these used 19 vCPU-minutes."]}}